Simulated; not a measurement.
{"formula": "BaCu2GeSeS3", "space_group": "P1", "property": "infrared spectrum", "method": {"name": "r²SCAN, from the harmonic vibrations at Γ and the Born charges", "program": "dft", "known_error": "In our tests of r²SCAN on 200 measured infrared and Raman lines of 41 crystals, half of the frequencies were within 1.6% and nine in ten within 7%, soft ones worst, but no intensity was compared with a measurement."}, "notes": ["By symmetry, the optical modes are 21A, seen in both Raman and infrared spectra.", "Only a few kinds of bond are examined in naming a mode's motion, so it may also stretch others.", "The lines are at their harmonic, transverse frequencies. Stability away from Γ wasn't calculated. Intensities are areas, averaged over directions and for a mole of the formula as it's written. A relative one has the largest as 100. Only the main shares of the kinetic energy are given.", "The remaining notes are on the crystal's structure and ground state.", "r²SCAN puts Cu's and Ag's filled d levels too high, so such a compound's gap is typically 0.6 to 1.1 eV too narrow, and can close."], "caution": "Some of these results are doubtful; see the notes after them.", "values": {"infrared_active_lines": 21, "strongest_line_cm-1": 372, "its_intensity_km_per_mol": 271, "total_intensity_km_per_mol": 1529, "highest_polar_longitudinal_frequency_cm-1": 393, "lines": [{"frequency_cm-1": 19, "symmetry": "A", "relative_intensity": 7, "raman_active": true, "kinetic_energy": "Cu 84%"}, {"frequency_cm-1": 47, "symmetry": "A", "relative_intensity": 15, "raman_active": true, "kinetic_energy": "Cu 69%"}, {"frequency_cm-1": 48, "symmetry": "A", "relative_intensity": 4, "raman_active": true, "kinetic_energy": "Ba 52%, Cu 26%"}, {"frequency_cm-1": 64, "symmetry": "A", "relative_intensity": 8, "raman_active": true, "kinetic_energy": "Cu 41%, Ba 35%"}, {"frequency_cm-1": 69, "symmetry": "A", "relative_intensity": 5, "raman_active": true, "kinetic_energy": "Cu 51%, Ba 37%"}, {"frequency_cm-1": 101, "symmetry": "A", "relative_intensity": 17, "raman_active": true, "kinetic_energy": "Ba 30%, Cu 29%, Ge 18%"}, {"frequency_cm-1": 104, "symmetry": "A", "relative_intensity": 7, "raman_active": true, "kinetic_energy": "Cu 78%"}, {"frequency_cm-1": 114, "symmetry": "A", "relative_intensity": 6, "raman_active": true, "kinetic_energy": "Ge 32%, S 22%, Cu 21%"}, {"frequency_cm-1": 131, "symmetry": "A", "relative_intensity": 20, "raman_active": true, "kinetic_energy": "Se 61%, Ba 23%"}, {"frequency_cm-1": 160, "symmetry": "A", "relative_intensity": 11, "raman_active": true, "kinetic_energy": "S 44%, Ge 26%"}, {"frequency_cm-1": 168, "symmetry": "A", "relative_intensity": 26, "raman_active": true, "kinetic_energy": "S 64%, Ge 18%"}, {"frequency_cm-1": 178, "symmetry": "A", "relative_intensity": 16, "raman_active": true, "kinetic_energy": "S 87%"}, {"frequency_cm-1": 207, "symmetry": "A", "relative_intensity": 68, "raman_active": true, "kinetic_energy": "S 77%"}, {"frequency_cm-1": 216, "symmetry": "A", "relative_intensity": 0, "raman_active": true, "kinetic_energy": "Se 45%, S 33%, Cu 21%"}, {"frequency_cm-1": 256, "symmetry": "A", "relative_intensity": 37, "raman_active": true, "kinetic_energy": "Se 44%, Ge 42%"}, {"frequency_cm-1": 277, "symmetry": "A", "relative_intensity": 12, "raman_active": true, "kinetic_energy": "S 97%", "motion": "stretches Cu–S"}, {"frequency_cm-1": 336, "symmetry": "A", "relative_intensity": 69, "raman_active": true, "kinetic_energy": "S 55%, Cu 32%", "motion": "stretches Cu–S"}, {"frequency_cm-1": 342, "symmetry": "A", "relative_intensity": 48, "raman_active": true, "kinetic_energy": "S 60%, Cu 36%", "motion": "stretches Cu–S"}, {"frequency_cm-1": 350, "symmetry": "A", "relative_intensity": 13, "raman_active": true, "kinetic_energy": "S 79%", "motion": "stretches Ge–S"}, {"frequency_cm-1": 372, "symmetry": "A", "relative_intensity": 100, "raman_active": true, "kinetic_energy": "S 70%, Ge 30%", "motion": "stretches Ge–S"}, {"frequency_cm-1": 378, "symmetry": "A", "relative_intensity": 73, "raman_active": true, "kinetic_energy": "S 70%, Ge 25%", "motion": "stretches Ge–S"}]}, "structure": {"cell": {"a": 6.283, "b": 6.287, "c": 6.332, "alpha": 60.86, "beta": 80.69, "gamma": 61.14}, "sites": [["Ba", "1a", 0, 0, 0], ["Cu", "1a", 0.3333, 0.4901, 0.6599], ["Cu", "1a", 0.6691, 0.4962, 0.3522], ["Ge", "1a", 0.5043, 0.9819, 0.513], ["Se", "1a", 0.4884, 0.3818, 0.1643], ["S", "1a", 0.1747, 0.9377, 0.5024], ["S", "1a", 0.5076, 0.0394, 0.8345], ["S", "1a", 0.8398, 0.6135, 0.5195]], "relaxed_in": "r²SCAN", "starting_structure": "a calculated one from the Open Quantum Materials Database"}, "ground_state": {"method": "r²SCAN", "program": "dft", "energy_above_hull_meV_per_atom": 49, "magnetic_order": "none"}, "notes_on_the_results": {"notes": ["The Born charges, as means over directions and each element's atoms, are 2.80 for Ba, 0.67 for Cu, 2.71 for Ge, −1.56 for Se and −1.76 for S. A line's dipole needn't follow from the mean Born charges, since their principal values run from 2.17 to 3.17 for Ba, from 0.42 to 1.07 for Cu, from 2.08 to 3.29 for Ge, from −1.93 to −1.08 for Se and from −2.32 to −1.14 for S.", "The polar mode at 19 cm⁻¹ is so soft that a small error in the forces would move it far.", "The lowest vibration at Γ, at 19 cm⁻¹, is too near zero to tell whether the crystal would distort.", "In this method a strain lowers the structure's energy, so it is mechanically unstable, and these values are for it undistorted."]}, "run_times": {"this_property": ["r²SCAN DFPT Γ-point phonons, permittivity and Born charges with their ground state (8 atoms, 6×6×6 k-mesh, further k-points of its own for the field's response): 2.3 min on 16 vCPUs (AMD EPYC).", "r²SCAN DFPT Γ-point phonons with their ground state (8 atoms, 960 k-points): 3.4 min on 16 vCPUs (AMD EPYC).", "Together these used 91 vCPU-minutes."]}}